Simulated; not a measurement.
{"formula": "LiCdPdF6", "space_group": "P4_2nm", "property": "refractive index and optical absorption", "method": {"name": "r²SCAN by independent particles, moved to HSE06's gap, without excitons, local fields, phonons or spin–orbit coupling", "program": "dft", "known_error": "We have no test on magnets, and in our tests on 54 other crystals with direct gaps over 1.2 eV, it missed the refractive index measured below the gap by 3% on average."}, "notes": ["The onsets share the error of HSE06's gap. In our one test on a magnet of a 4d or 5d metal HSE06's gap was about 2 eV wider than the measured one, and in 44 magnetic insulators of 3d metals it missed by 0.7 eV on average.", "The remaining notes are on the crystal's structure and ground state.", "r²SCAN can choose the wrong magnetic order, or give one to a crystal that really has none."], "caution": "Some of these results are doubtful; see the notes after them.", "values": {"refractive_index_at_long_wavelengths": 1.67, "electronic_permittivity": 2.78, "refractive_index_at_589_nm": 1.71, "refractive_index_at_589_nm_by_polarisation": {"across c": 1.7, "along c": 1.72}, "birefringence_at_long_wavelengths": 0.019, "birefringence_at_589_nm": 0.017, "abbe_number": null, "onset_of_direct_absorption_at_1_per_μm_eV": 2.7, "onset_above_band_gap_eV": 0.3, "onset_of_direct_absorption_at_10_per_μm_eV": 4.59, "direct_absorption_at_589_nm_per_μm": 0, "efficiency_of_an_ideal_solar_cell_0.5_μm_thick_by_direct_absorption_percent": 5.1}, "structure": {"cell": {"a": 4.794, "c": 10.004}, "sites": [["Li", "2a", 0, 0, 0], ["Cd", "2a", 0, 0, 0.3454], ["Pd", "2a", 0, 0, 0.6745], ["F", "4c", 0.1833, 0.1833, 0.8422], ["F", "4c", 0.2058, 0.2058, 0.5198], ["F", "4c", 0.2146, 0.2146, 0.1706]], "relaxed_in": "r²SCAN", "starting_structure": "a calculated one from the Alexandria database"}, "ground_state": {"method": "r²SCAN", "program": "dft", "energy_above_hull_meV_per_atom": 52, "magnetic_order": "ferromagnetic", "kind_of_order_is_decided_in_this_method": false}, "notes_on_the_results": {"notes": ["Every transition is moved up by 1.70 eV, which makes the least direct gap 2.47 eV, as in HSE06. The band gap in HSE06 is 2.40 eV, and without phonons nothing is absorbed between the two.", "The transition across r²SCAN's least direct gap, at A, is weak: its Kane energy 2|p|²/m is 0.01 eV, as a mean over polarisations (0.02 across c and 0.00 along c). That is summed over the 2 transitions within about 0.03 eV of the lowest. No transition at that point up to 3.0 eV higher has a mean Kane energy of 1 eV.", "Some polarisation reaches 1 per μm at 2.68 eV, and at 2.81 eV all of them do, a spread of 0.13 eV. By axis, it is first reached at 2.68 eV across c and 2.81 eV along c. In between, the strongest absorption falls back to 1.3 per μm, at 2.81 eV.", "Up to 9 eV, the mean ε₂, smoothed by 0.1 eV, has peaks of 0.70 at 4.6 eV and 3.7 at 6.9 eV.", "The mean index rises by 0.0369 from 656 to 486 nm, for an Abbe number of 19.1, which doesn't count, since the crystal absorbs at or near those wavelengths.", "Sunlight (AM1.5G) offers 7.4 mA/cm² above the band gap of 2.40 eV, of which a film 500 nm thick on a mirror, with no reflection at its front, absorbs 2.7 by direct transitions. With only the radiative loss of a perfect absorber with that gap, a film's efficiency would be 5.1%. That is as uncertain as the absorption near the edge.", "The shift exceeds the gap that it corrects, so the strength of the absorption near the edge is uncertain. Where that absorption is strong, the index is uncertain too, even at long wavelengths. In a magnet one shift for all transitions is crude, and those within an ion's own shell, which colour many such crystals, are missing.", "The remaining notes are on the crystal's structure and ground state.", "The magnetic order is undecided, since the lowest states are too close to rank with confidence.", "Without a U, the gap in r²SCAN of a compound with moments on an open d shell can be several times too narrow."]}, "run_times": {"this_property": ["HSE06 single point with band energies (18 atoms, 36 k-points, bands at 5 k-points, spin-polarised): 2.3 min on 16 vCPUs (Intel Xeon).", "r²SCAN single point with independent-particle optics (18 atoms, 200 k-points, 146 bands, k·p interpolation between the k-points, spin-polarised): 49 s on 16 vCPUs (Intel Xeon).", "r²SCAN single point with independent-particle optics (18 atoms, 200 k-points, 1 k-point for the optics, 34 empty bands, spin-polarised): 55 s on 16 vCPUs (Intel Xeon).", "Together these used 65 vCPU-minutes."]}}